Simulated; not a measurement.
{"formula": "CoIr3", "space_group": "Pm-3m", "property": "magnetic ground state among collinear orders", "method": {"name": "r²SCAN", "program": "dft", "known_error": "On metals of V to Ni other than oxides and halides in our tests, it told rightly whether a magnet has a net moment or is an antiferromagnet in 82 of 96, made strong magnets' net moments 14% too large on average, and gave moments to 13 of 22 that have no magnetic order. Its competing phases and elements may have used any of our builds. Put on one zero, their energies agreed within 0.13 meV per atom in nine of ten, but about one magnetic run in fifty ended in another state."}, "notes": ["The moments are spins alone, and a site's is that within a sphere whose radius is about 0.4 of its atom's shortest bond.", "The values with spin–orbit coupling rest on a further run, with no atom moved and the spins started along c. All the others leave it out.", "r²SCAN puts the magnetic metals Cr, Fe and Co too low in energy beside many of their compounds, so one that has been made can seem unstable, most of all where that element is among its competing phases.", "Plain r²SCAN's moments in the antiferromagnetic metals that we tested were about right where the measured ones are large, but 1 to 2 μB too high where those are about 2 μB or less. Plain r²SCAN also gives moments, small or large, to many metals that have no magnetic order."], "caution": "Some of these results are doubtful; see the notes after them.", "structure": {"cell": {"a": 3.783}, "sites": [["Co", "1a", 0, 0, 0], ["Ir", "3c", 0, 0.5, 0.5]], "relaxed_in": "r²SCAN", "starting_structure": "a calculated one from the Alexandria database"}, "values": {"magnetic_order": "antiferromagnetic", "kind_of_order_is_decided_in_this_method": true, "net_moment_μB_per_formula_unit": 0.0, "site_moments_μB": {"Co": [2.04, -2.04]}, "with_spin_orbit": {"sizes_of_spin_moments_μB": {"Co": 2.0}}, "without_it_on_the_same_k_points": {"sizes_of_spin_moments_μB": {"Co": 2.05}}, "list_of_orders": [{"order": "the ground state's order (spins opposed in 2/3 of the Co–Co pairs at 3.79 Å)", "energy_meV_per_magnetic_atom": -49}, {"order": "spins opposed in 1/3 of the Co–Co pairs at 3.79 Å", "energy_meV_per_magnetic_atom": -29}, {"order": "parallel spins", "energy_meV_per_magnetic_atom": 0}, {"order": "spins opposed in all of the Co–Co pairs at 3.79 Å", "energy_meV_per_magnetic_atom": 141}]}, "ground_state": {"method": "r²SCAN", "program": "dft", "energy_above_hull_meV_per_atom": 42}, "notes_on_the_results": {"notes": ["By their coarse meshes of k-points, the list's energies can be several meV off.", "Another structure of this formula, one built by analogy with a form of NiIr₃, in space group I4/mmm, lies 39 meV per atom below the crystal.", "Spins are opposed in 2/3 of the Co–Co pairs at 3.78 Å and in 2/3 at 5.35 Å. The spins form alternating (110) layers, 2.7 Å apart.", "This is the lowest state found from six collinear starts. The list's distances and energies, per Co, are from rougher runs with fewer k-points, on the structure relaxed from parallel spins. With the two compared states relaxed and with the full k-points, this state lies 56 meV per Co below parallel spins. The list leaves out the state without moments, which lies at +288.", "In its magnetic order, a distortion strains the crystal by up to 0.3%, which is averaged out in the structure that is given."]}}